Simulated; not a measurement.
{"formula": "Sc3InS6", "space_group": "R3", "property": "point defect", "of": {"defect": "S vacancy", "site": ["S", "9b", 0.0015, 0.69, 0.5972]}, "method": {"name": "DD-RSH-CAM supercell at one k-point, with the atoms held where r²SCAN left them after a search in PBEsol, and corrected for its size", "program": "VASP 6.6.1, with our DFT code for the band gap and the permittivities, and pydefect 0.10.1 for the correction", "known_error": "Seven anion vacancies' levels were 0.2 eV from measured ones on average."}, "notes": ["Only the nearest neighbours are listed, so longer bonds may be left out.", "The remaining notes are on the crystal's structure and ground state.", "The gap in r²SCAN is typically 20 to 30% too narrow, by our tests."], "caution": "Some of these results are doubtful; see the notes after them.", "structure": {"cell": {"a": 6.495, "c": 17.626}, "sites": [["Sc", "3a", 0, 0, 0], ["Sc", "3a", 0, 0, 0.1958], ["Sc", "3a", 0, 0, 0.5049], ["In", "3a", 0, 0, 0.7017], ["S", "9b", 0.0015, 0.69, 0.5972], ["S", "9b", 0.0107, 0.3102, 0.0975]], "relaxed_in": "r²SCAN", "starting_structure": "a calculated one from the Alexandria database"}, "values": {"host_band_gap_eV": 2.74, "stable_charges": [2, 0], "further_charges_may_be_stable": true, "transition_levels": [{"charges": "+2/0", "above_valence_band_eV": 1.94, "below_conduction_band_eV": 0.8}]}, "ground_state": {"method": "r²SCAN", "program": "our DFT code", "energy_above_hull_meV_per_atom": 45, "magnetic_order": "none"}, "notes_on_the_results": {"notes": ["Charges from +2 to 0 were calculated, in a supercell of 50 atoms whose images lie 9.5 Å apart. There, at one mean-value k-point, away from Γ, VASP relaxed eight defect structures with PBEsol, and then, with r²SCAN, the best at each charge that the defect held. A relaxation stops, often at its first step in the second functional, once it is predicted to gain under 4 meV more in the first or 8 meV in the second, and that gain is counted. One that runs out of steps may have up to 50 meV left. The size correction (after Kumagai and Oba) uses a static permittivity of 20 to 23 by axis. Of two sites it is on the one that is lowest at a charge of +2, by 0.10 eV in PBEsol. Its other charges were started only there, and on another site its levels may differ.", "VASP then ran DD-RSH-CAM on three of the defect's structures and on the perfect cell, with the atoms held. Those are the states that were stable in r²SCAN or might become so, and the hybrid hasn't tested any other charge. The valence-band top is the perfect cell's highest level, moved by r²SCAN's step from its k-point to the true top, and the gap of 2.7 eV is DD-RSH-CAM's by our DFT code. DD-RSH-CAM's share of exact exchange falls from 100% at short range to 13% at long range, which is the inverse of the crystal's electronic permittivity, and is half way between at 0.4 Å.", "As the Fermi level rises through the gap, the defect's charge goes from +2 to 0. (+2/0) lies 1.94 eV above the valence-band top and 0.80 eV below the conduction-band bottom. It takes more than one electron at once (negative U), and there the charge +1 lies 0.29 eV higher. No negative state was found to be stable in the gap.", "Counting from the valence-band top, the study from r²SCAN's energies, in HSE06's gap of 2.4 eV, has (+2/0) at 1.66 eV. That puts (+2/0) 0.74 eV below HSE06's conduction-band bottom.", "At a charge of +2, its 3 nearest Sc (at first 2.55 to 2.59 Å away) move about 0.3 Å outwards, and its nearest In (at first 2.73 Å away) moves about 0.2 Å outwards. At a charge of 0, one In atom nearby moves 1.4 Å towards the site, and then has 4 S at 2.61 to 3.04 Å and 2 Sc at 3.17 Å.", "No run was made at a negative charge, since the search stops where PBEsol shows no level of the defect's own for more electrons, so such a state isn't ruled out."]}, "run_times": {"this_property": ["Our DFT code, r²SCAN DFPT permittivity and Born charges with their ground state (10 atoms, 81 k-points, further k-points of its own for the field's response): 45 s on 4 vCPUs (Intel Xeon Platinum 8175M).", "Our DFT code, RPA@r²SCAN dielectric matrix at one q-point with its ground state (10 atoms, 4 k-points, 895 empty bands, 150 eV screening cutoff): 15 s on 16 vCPUs (AMD EPYC).", "Our DFT code, DD-RSH-CAM single point (10 atoms, 50 k-points): 46 s on 16 vCPUs (Intel Xeon).", "Our DFT code, DD-RSH-CAM's screened stand-in single point with band energies (10 atoms, 50 k-points, bands at 2 k-points): 58 s on 16 vCPUs (AMD EPYC).", "Our DFT code, r²SCAN single point (10 atoms, 50 k-points): 7 s on 4 vCPUs (Intel Xeon 6975P-C).", "Our DFT code, HSE06 single point with band energies (10 atoms, 50 k-points, bands at 2 k-points): 57 s on 16 vCPUs (AMD EPYC).", "Our DFT code, r²SCAN single point with band energies (10 atoms, 98 k-points, bands at 4 k-points): 12 s on 4 vCPUs (Intel Xeon Platinum 8259CL).", "Our DFT code, r²SCAN DFPT Γ-point phonons, permittivity and Born charges with their ground state (10 atoms, 81 k-points, further k-points of its own for the field's response): 5 s on one H100 GPU.", "pydefect, finite-size charge corrections, 10 runs: 2 to 3 s each on 4 vCPUs, summing to 22 s.", "Its runs, timed or not, include those on the perfect crystal, and the semilocal search for the defect's structures."]}}